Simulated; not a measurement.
{"formula": "C4H10O6Zn", "space_group": "C2/c", "property": "electric field gradients and quadrupole couplings", "method": {"name": "r²SCAN+rVV10", "program": "dft", "known_error": "In our tests on 74 crystals, 83 quadrupole couplings of various elements lay typically 10% from the measured ones, and within 25% four times in five, though small ones can be far off."}, "notes": ["The gradients are for atoms at rest. Vzz is the tensor's principal value of largest size. A coupling is the size of eQVzz/h, for the isotope's tabulated quadrupole moment Q (Stone, IAEA, INDC(NDS)-0833, 2021). A site's number counts its element's sites in the structure's order.", "Our tests had no ²H. Where water or a CH₃, NH₃ or NH₄ group turns, a measured coupling is an average, and can be far smaller.", "The remaining notes are on the crystal's structure and ground state.", "In a crystal of molecules, the gap in r²SCAN+rVV10 was typically 35 to 45% narrower than by G₀W₀ in our tests."], "caution": "Some of these results are doubtful; see the notes after them.", "structure": {"cell": {"a": 13.796, "b": 5.242, "c": 10.86, "beta": 102.13}, "sites": [["Zn", "4e", 0, 0.1368, 0.25], ["H", "8f", 0.0794, 0.1445, 0.9415], ["H", "8f", 0.101, 0.2766, 0.8186], ["H", "8f", 0.1624, 0.2128, 0.6193], ["H", "8f", 0.1471, 0.4088, 0.4824], ["H", "8f", 0.2475, 0.4601, 0.6116], ["C", "8f", 0.1099, 0.4121, 0.1444], ["C", "8f", 0.1692, 0.4059, 0.5846], ["O", "8f", 0.0638, 0.2257, 0.0845], ["O", "8f", 0.0927, 0.1081, 0.8569], ["O", "8f", 0.1055, 0.4403, 0.2594]], "relaxed_in": "r²SCAN+rVV10", "starting_structure": "a measured one from the Crystallography Open Database"}, "values": {"sites": {"Zn": {"Vzz_1e21_V_per_m2": 3.79, "asymmetry": 0.09, "Vzz_axis": "at 85° to its shortest bond (to O)", "isotope": "67Zn", "quadrupole_coupling_size_MHz": 11.2, "highest_NQR_line_MHz": 3.35}, "H1": {"Vzz_1e21_V_per_m2": 2.91, "asymmetry": 0.14, "isotope": "2H", "quadrupole_coupling_size_MHz": 0.201, "highest_NQR_line_MHz": 0.158}, "H2": {"Vzz_1e21_V_per_m2": 2.87, "asymmetry": 0.16, "isotope": "2H", "quadrupole_coupling_size_MHz": 0.199, "highest_NQR_line_MHz": 0.157}, "H3": {"Vzz_1e21_V_per_m2": 2.79, "asymmetry": 0.05, "isotope": "2H", "quadrupole_coupling_size_MHz": 0.193, "highest_NQR_line_MHz": 0.147}, "H4": {"Vzz_1e21_V_per_m2": 2.8, "asymmetry": 0.05, "isotope": "2H", "quadrupole_coupling_size_MHz": 0.194, "highest_NQR_line_MHz": 0.147}, "H5": {"Vzz_1e21_V_per_m2": 2.64, "asymmetry": 0.03, "isotope": "2H", "quadrupole_coupling_size_MHz": 0.182, "highest_NQR_line_MHz": 0.138}, "C1": {"Vzz_1e21_V_per_m2": 4.31, "asymmetry": 0.48}, "C2": {"Vzz_1e21_V_per_m2": 1.13, "asymmetry": 0.27}, "O1": {"Vzz_1e21_V_per_m2": -9.99, "asymmetry": 0.86, "isotope": "17O", "quadrupole_coupling_size_MHz": 6.19, "highest_NQR_line_MHz": 1.67}, "O2": {"Vzz_1e21_V_per_m2": -12.2, "asymmetry": 0.63, "isotope": "17O", "quadrupole_coupling_size_MHz": 7.53, "highest_NQR_line_MHz": 2.12}, "O3": {"Vzz_1e21_V_per_m2": 9.62, "asymmetry": 0.98, "isotope": "17O", "quadrupole_coupling_size_MHz": 5.95, "highest_NQR_line_MHz": 1.58}}}, "ground_state": {"method": "r²SCAN+rVV10", "program": "dft", "energy_above_hull_meV_per_atom": 71, "magnetic_order": "none"}, "notes_on_the_results": {"notes": ["Where the asymmetry is near 1, Vzz's sign and axis say little.", "The remaining notes are on the crystal's structure and ground state.", "Its volume ends 7% smaller than in the measured structure from which it began. The calculation leaves out thermal and zero-point expansion."]}, "run_times": {"this_property": ["r²SCAN+rVV10 single point with electric field gradients (42 atoms, 98 k-points): 13 s on 16 vCPUs (Intel Xeon)."]}}